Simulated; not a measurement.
{"formula": "Ti4CO", "space_group": "I4_1md", "property": "Bader charges", "method": {"name": "r²SCAN, with Bader's analysis of the density", "program": "our DFT code", "known_error": "In our tests on over 100 crystals, our DFT code's and VASP's mean charges of an element differed by 0.01 e in the median, and by about 0.3 e at most, in perchlorates, where our DFT code's match a calculation with all the electrons."}, "notes": ["Sites are numbered by element in the order of the structure's list, and are given only where an element's atoms differ by 0.05 e or more.", "A Bader charge is not an oxidation state: in a salt it's usually smaller, and in an alloy it also counts how the atoms share the space.", "Our own script averages the atoms' charges, and gives any maximum of the density on a bond between two like atoms of a non-metal or metalloid to those atoms.", "Electrons between the atoms, as in an electride, count as an atom's unless the density has a maximum there."], "values": {"mean_charges_e": {"Ti": 0.98, "C": -2.4, "O": -1.53}, "charges_of_unlike_sites_e": {"Ti1": 1.09, "Ti2": 0.88}, "mean_basin_volumes_Å3": {"Ti": 12.8, "C": 14.5, "O": 9.9}}, "structure": {"cell": {"a": 7.035, "c": 6.112}, "sites": [["Ti", "8b", 0, 0.203, 0], ["Ti", "8b", 0, 0.2043, 0.4949], ["C", "4a", 0, 0, 0.7427], ["O", "4a", 0, 0, 0.2525]], "relaxed_in": "r²SCAN", "starting_structure": "a calculated one from the Open Quantum Materials Database"}, "ground_state": {"method": "r²SCAN", "program": "our DFT code", "energy_above_hull_meV_per_atom": 2, "magnetic_order": "none"}, "run_times": {"this_property": ["Our DFT code, r²SCAN single point with Bader charges (12 atoms, 576 k-points): 37 s on 4 vCPUs (AMD EPYC)."]}}